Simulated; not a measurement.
{"formula": "BeS", "space_group": "F-43m", "property": "relaxed structure and ground state", "method": {"name": "r²SCANh", "program": "dft", "in_general": "The crystal is relaxed with density functional theory in a plane-wave PAW code, using r²SCANh, a hybrid of r²SCAN with a tenth of exact exchange, with spin. DFT starts from a learned potential's guess (PET-MAD or PET-OMat) where that lies near the starting structure, and from the starting structure too where the guess goes far. A few collinear magnetic orders are tried wherever a moment survives, and the relaxation keeps the starting symmetry unless such an order lowers it. All this is at 0 K, for perfectly ordered crystals, without zero-point energy, spin–orbit coupling, a Hubbard U or long-range dispersion forces. Here r²SCAN relaxes each crystal first and searches its magnetic orders. r²SCANh then relaxes it again on a coarser k-mesh, and its energy is corrected to the usual mesh by the change that r²SCAN shows between the two. That leaves an error of about 2 meV per atom in an insulator, and up to 20 in a metal. Where both functionals give a crystal no moments and a gap of over 0.15 eV, and r²SCAN shows that the coarser mesh displaces its structure, that is corrected in the same way."}, "values": {"volume_Å3_per_atom": 14.41, "density_g_per_cm3": 2.37, "formation_energy_eV_per_atom": -1.248, "band_gap_eV": 4.17, "least_direct_gap_eV": 6.88, "magnetic_order": "none"}, "structure": {"cell": {"a": 4.867}, "sites": [["Be", "4a", 0, 0, 0], ["S", "4c", 0.25, 0.25, 0.25]], "relaxed_in": "r²SCANh", "starting_structure": "a measured one from the Crystallography Open Database", "before_relaxation": {"space_group": "F-43m", "cell": {"a": 4.85}, "sites": [["Be", "4a", 0, 0, 0], ["S", "4c", 0.25, 0.25, 0.25]]}}, "measured": ["Measured at an unlisted temperature: a = 4.850 Å (Wyckoff, Crystal Structures, volume 1, 1963; COD 9008836). That cell is probably in the old kX units, and so may be 0.2% too short. The relaxed volume is 1.1% larger."], "notes_on_the_results": {"notes": ["Relaxed BeS: space group F-43m, 2 atoms in the primitive cell, 14.41 Å³ per atom, 2.37 g/cm³", "Neighbours: Be has 4 S at 2.11 Å [BeS₄ tetrahedron]. S has 4 Be at 2.11 Å. The shortest Be–Be distance is 3.44 Å.", "Formation energy: −1.248 eV per atom, from hcp Be (space group P6_3/mmc) and orthorhombic S₈ (space group Fddd).", "Magnetism: no moments.", "r²SCAN had relaxed the crystal to 14.43 Å³ per atom.", "Band gap (r²SCANh): 4.17 eV, indirect, from Γ to X. The least direct gap is 6.88 eV, at a point near k = (0.09, 0.03, 0). On this structure r²SCAN's gap is 3.59 eV, and its least direct gap is 6.21 eV. Here k is in the reciprocal axes of the conventional cell."]}, "run_times": {"this_calculation": ["r²SCAN single point, 4 runs (2 atoms): from 1 s (7×7×7 k-mesh, spin-polarised) to 2 s (11×11×11 k-mesh) on 4 vCPUs (Intel Xeon), summing to 5 s.", "r²SCAN relaxation (2 atoms, 7×7×7 k-mesh, 2 steps): 2 s on 4 vCPUs (AMD EPYC).", "r²SCANh relaxation (2 atoms, 5×5×5 k-mesh, 3 steps): 9 s on 16 vCPUs (AMD EPYC).", "r²SCAN single point with band energies, 5 runs (2 atoms, 7×7×7 k-mesh): from 1 s (bands at 73 k-points) to 1 s (bands at 14 k-points) on 4 vCPUs (Intel Xeon), summing to 5 s.", "r²SCANh single point with band energies (2 atoms, 6×6×6 k-mesh, bands at 2 k-points): 5 s on 16 vCPUs (Intel Xeon).", "Together these used 4.5 vCPU-minutes."]}}